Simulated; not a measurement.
{"formula": "ScMgRuPt", "space_group": "F-43m", "property": "plasma frequency and Fermi velocity", "method": {"name": "r²SCAN", "program": "The DFT code and BoltzTraP2 26.3.1", "known_error": "In our tests on 28 metals, its plasma frequencies missed the measured ones by 13% in the median and were mostly too high, most of all in the magnets Fe and FeSn, at 1.7 and 2.6 times the measured."}, "notes": ["BoltzTraP2 interpolated the bands from 286 irreducible k-points. The sums over the Fermi surface are at 300 K, without spin–orbit coupling. The plasma frequency is Drude's, unscreened. All electrons are taken to have one mean free path λ, which isn't calculated. Correlations that make electrons heavier are left out."], "structure": {"cell": {"a": 6.339}, "sites": [["Sc", "4a", 0, 0, 0], ["Mg", "4b", 0.5, 0.5, 0.5], ["Ru", "4c", 0.25, 0.25, 0.25], ["Pt", "4d", 0.75, 0.75, 0.75]], "relaxed_in": "r²SCAN", "starting_structure": "a calculated one from the Alexandria database"}, "values": {"plasma_frequency_eV": 6.26, "rms_fermi_velocity_1e5_m_per_s": 7.01, "resistivity_times_mean_free_path_1e-16_ohm_m2": 9.08}, "ground_state": {"method": "r²SCAN", "program": "dft", "energy_above_hull_meV_per_atom": 70, "magnetic_order": "none"}, "notes_on_the_results": {"notes": ["On their own k-mesh, these sums have 0.49 states per eV and atom at the Fermi level."]}, "run_times": {"this_property": ["r²SCAN single point with band energies, 5 runs (4 atoms, 9×9×9 k-mesh): from 7 s (bands at 56 k-points) to 15 s (bands at 320 k-points) on 4 vCPUs (AMD EPYC), summing to 54 s.", "BoltzTraP2, band interpolation and Boltzmann transport, 3 runs (4 atoms, 3 bands): from 9 s (120 irreducible k-points) to 10 s (56 irreducible k-points) on 4 vCPUs (AMD EPYC), summing to 28 s.", "Together these used 5.5 vCPU-minutes."]}}